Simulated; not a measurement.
{"material": "TaC on Ga₂AsP(110)", "family": "semiconductors under one contact", "design": {"semiconductor": "Ga2AsP", "face": "(110)", "contact": "TaC"}, "name": "TaC on Ga₂AsP(110)", "semiconductor": "Ga2AsP", "semiconductor_face": "(110)", "contact": "TaC", "contact_structure": "rock salt", "contact_space_group": "Fm-3m", "spin": "none, so any magnetic order is left out", "terminating_element": null, "segregated_element": null, "method": "Periodic cells of alternating semiconductor and contact, each with two interfaces and its own orientation of the contact, which takes the strain. The learned potential PET-MAD chose each cell's endings and arrangement. Our DFT code then relaxed all but the semiconductor's middle in r²SCAN (PAW, 480 eV). A barrier joins r²SCAN's Fermi level to the bulk's HSE06 band edges through the electrostatic potential in that middle, with spin–orbit coupling in the valence edge. It and the interface energy are means of the cell's two interfaces. The interface energy is against the bulk semiconductor and the strained contact, whose strain energy is the learned potential's, at the chemical potentials given, which are in the middle of any range that is left free, and against the pure element for any added atoms. That with no reservoir has each cell at the potentials that favour it least, of those that the two crystals allow with the difference between the two mixed elements held as given. A relaxation has settled once its forces are under 0.12 eV/Å and the next step promises under 0.03 eV, or once they are under 0.35 eV/Å and two steps have gained under 0.03 eV.", "check_against_measurements": {"summary": "The calculated electron barriers were compared with 84 published values, for cleanly laid metals and a few silicides on 16 semiconductors, and their difference between two semiconductors under one contact was 0.42 eV off (root mean square), or 0.38 eV without two partly finished cases. Diamond, SiC, GaN and ZnO were then set aside, as their barriers had been 0.6 to 1.2 eV off in separate checks of changing the contact, and on the other eleven it was 0.30 eV off, against 0.58 eV for predicting none, with barriers that were 0.16 eV too low on average, and nearly 0.4 eV on ZnS, ZnTe and CdTe. The difference between two contacts on one III–V crystal was worse than predicting none, and so was that between two nitrides or other such compounds on Si or Ge. On Ge, counting a later comparison, six of the seven contacts that were calculated under 0.35 eV measure 0.49 to 0.60. The ordered alloys, InAs, GaSb, AlSb, AlP, BP, BAs, BeTe, CdSe, the polar faces of CdS, compound contacts on any of these but Si and Ge, hole barriers, interface energies and the effect of changing the face are unchecked.", "properties": {"electron barrier": {"bar": "missed, with an error in a change of 0.42 eV, against a bar of 0.40 and 1.50 for predicting no change, once two partly finished cases are counted", "least_change_taken_as_resolved": "0.45 eV"}}, "failed": {"a barrier's change between two contacts on one III–V crystal": "an error in a change of 0.22 eV, against a bar of 0.40 and 0.17 for predicting no change", "a barrier's change between two nitrides or other such compounds on Si or Ge": "an error in a change of 0.36 eV, against a bar of 0.40 and 0.26 for predicting no change"}}, "notes": ["with one cell, the barrier is that of the arrangement found, and another search could give a different one", "arsenic's chemical potential is against its layers as r²SCAN relaxed them, which lie much further apart than in grey arsenic", "every interface is clean and at 0 K; the search lets the outer 3 to 4 Å of each crystal mix, which for a reactive metal can take up most or all of the contact, as that may be only 11 Å thick", "the search is short and can miss the lowest arrangement, and the barriers have no image lowering or band bending", "the k-mesh is shifted to leave out the zone's centre, so states at a band's very edge aren't sampled; a negative barrier means that the Fermi level lies in the band, and its size is rough", "VASP supplied the band edges' small steps from the k-mesh to the true extrema, and the spin–orbit shift", "the two mixed elements' chemical potentials differ as the energies of formation of GaAs and GaP do, or as nearly as the contact allows", "Ga₂AsP is an ordered crystal, which stands for the alloy with equal parts"], "caution": "Some of these results are doubtful; see the notes after them.", "electron_barrier_eV": 0.69, "hole_barrier_eV": 1.12, "hse06_band_gap_eV": 1.81, "interface_energy_J_per_m2": 1.11, "interface_energy_with_no_reservoir_J_per_m2": 1.99, "values_are": "means over the cells", "cells_without_a_result": 0, "barrier_standard_error_eV": 0.14, "barrier_standard_error_is": "from the 0.14 eV by which such a contact's cells usually scatter", "chemical_potentials_against_the_elements_eV": {"Ga": -0.44, "As": -0.44, "P": -0.59, "Ta": -0.74, "C": -0.74}, "cells": [{"contact_face": "(111)", "contact_strains_percent": [1.8, -0.3], "area_angstrom2": 87.4, "formula": "C50As30Ga51P26Ta60", "electron_barrier_eV": 0.69, "hole_barrier_eV": 1.12, "interface_energy_J_per_m2": 1.11, "k_mesh": [6, 2, 1], "largest_force_eV_per_angstrom": 0.109, "relaxation_settled": true, "thickest_mixed_layer_angstrom": 0.0, "contact_atoms": 110, "contact_atoms_over_3.6_angstrom_from_the_semiconductors": 75, "structure_from_the_learned_potential": {"lattice_angstrom": [[0.0, 5.561, 0.0], [-15.722, 0.0, 0.0], [0.295, 0.376, 40.594]], "species": ["Ta", "Ta", "Ta", "Ta", "Ta", "Ta", "Ta", "Ta", "Ta", "Ta", "C", "C", "C", "C", "C", "C", "C", "C", "C", "C", "Ta", "Ta", "Ta", "Ta", "Ta", "Ta", "Ta", "Ta", "Ta", "Ta", "P", "As", "As", "As", "As", "As", "Ga", "Ga", "Ga", "P", "P", "Ga", "Ga", "P", "P", "Ga", "Ga", "Ga", "Ga", "Ga", "Ga", "As", "As", "As", "As", "Ga", "P", "Ga", "P", "Ga", "P", "Ga", "P", "As", "Ga", "As", "Ga", "As", "Ga", "As", "Ga", "Ga", "P", "Ga", "P", "Ga", "P", "Ga", "P", "As", "Ga", "As", "Ga", "As", "Ga", "As", "Ga", "Ga", "P", "Ga", "P", "Ga", "P", "Ga", "P", "As", "Ga", "As", "Ga", "As", "Ga", "As", "Ga", "Ga", "P", "Ga", "P", "Ga", "P", "Ga", "P", "As", "As", "As", "Ga", "Ga", "Ga", "As", "Ga", "Ga", "Ga", "Ga", "P", "P", "P", "P", "Ga", "Ga", "Ga", "Ga", "Ga", "As", "As", "As", "As", "As", "P", "Ta", "Ta", "Ta", "Ta", "Ta", "Ta", "Ta", "Ta", "Ta", "Ta", "C", "C", "C", "C", "C", "C", "C", "C", "C", "C", "Ta", "Ta", "Ta", "Ta", "Ta", "Ta", "Ta", "Ta", "Ta", "Ta", "C", "C", "C", "C", "C", "C", "C", "C", "C", "C", "Ta", "Ta", "Ta", "Ta", "Ta", "Ta", "Ta", "Ta", "Ta", "Ta", "C", "C", "C", "C", "C", "C", "C", "C", "C", "C", "Ta", "Ta", "Ta", "Ta", "Ta", "Ta", "Ta", "Ta", "Ta", "Ta", "C", "C", "C", "C", "C", "C", "C", "C", "C", "C"], "cartesian_positions_angstrom": [[-9.765, 4.42, -16.513], [-8.179, 1.666, -16.486], [-6.606, 4.432, -16.47], [-11.349, 1.676, -16.479], [-12.922, 4.445, -16.458], [-5.014, 1.699, -16.399], [-14.511, 1.713, -16.39], [-1.898, 1.744, -16.364], [-3.458, 4.468, -16.356], [-0.342, 4.472, -16.343], [-9.762, 2.596, -15.242], [-11.337, 5.354, -15.217], [-8.189, 5.337, -15.219], [-6.628, 2.61, -15.184], [-12.9, 2.624, -15.168], [-5.068, 5.408, -15.143], [-14.463, 5.418, -15.126], [-3.484, 2.641, -15.041], [-1.904, 5.421, -15.036], [-0.321, 2.65, -15.029], [-9.761, 0.72, -14.14], [-6.658, 0.753, -14.068], [-12.874, 0.764, -14.057], [-11.297, 3.534, -14.035], [-8.222, 3.515, -14.032], [-5.112, 3.604, -13.984], [-14.41, 3.615, -13.951], [-3.474, 0.763, -13.893], [-0.344, 0.774, -13.884], [-1.91, 3.522, -13.742], [-1.924, 1.646, -12.165], [-9.743, 4.592, -12.038], [-12.603, 4.619, -12.023], [-6.943, 4.62, -12.011], [-3.682, 4.456, -11.974], [-0.169, 4.461, -11.971], [-9.824, 2.053, -11.95], [-5.844, 2.093, -11.894], [-13.803, 2.056, -11.885], [-1.949, 1.36, -9.938], [-9.828, 1.329, -9.746], [-3.897, 5.577, -9.807], [-0.013, 5.565, -9.794], [-5.829, 1.405, -9.698], [-13.805, 1.392, -9.689], [-11.872, 5.6, -9.783], [-7.774, 5.617, -9.785], [-1.958, 2.738, -7.902], [-9.821, 2.722, -7.845], [-5.861, 2.762, -7.782], [-13.775, 2.757, -7.775], [-7.849, 4.135, -7.883], [-3.904, 4.168, -7.857], [-11.791, 4.134, -7.876], [-0.011, 4.161, -7.847], [-11.782, 0.037, -5.896], [-13.758, 1.367, -5.879], [-7.863, 0.036, -5.9], [-9.823, 1.382, -5.896], [-3.911, 0.049, -5.881], [-5.889, 1.37, -5.883], [-0.015, 0.05, -5.878], [-1.964, 1.396, -5.93], [-11.791, 4.171, -3.931], [-13.756, 2.732, -3.931], [-7.861, 4.171, -3.931], [-9.826, 2.732, -3.931], [-3.93, 4.171, -3.931], [-5.896, 2.732, -3.931], [0.0, 4.171, -3.931], [-1.965, 2.732, -3.931], [-11.791, 0.049, -1.965], [-13.756, 1.39, -1.965], [-7.861, 0.049, -1.965], [-9.826, 1.39, -1.965], [-3.93, 0.049, -1.965], [-5.896, 1.39, -1.965], [0.0, 0.049, -1.965], [-1.965, 1.39, -1.965], [-11.791, 4.171, 0.0], [-13.756, 2.732, 0.0], [-7.861, 4.171, 0.0], [-9.826, 2.732, 0.0], [-3.93, 4.171, 0.0], [-5.896, 2.732, 0.0], [0.0, 4.171, 0.0], [-1.965, 2.732, 0.0], [-11.791, 0.049, 1.965], [-13.756, 1.39, 1.965], [-7.861, 0.049, 1.965], [-9.826, 1.39, 1.965], [-3.93, 0.049, 1.965], [-5.896, 1.39, 1.965], [0.0, 0.049, 1.965], [-1.965, 1.39, 1.965], [-11.791, 4.171, 3.931], [-13.756, 2.732, 3.931], [-7.861, 4.171, 3.931], [-9.826, 2.732, 3.931], [-3.93, 4.171, 3.931], [-5.896, 2.732, 3.931], [0.0, 4.171, 3.931], [-1.965, 2.732, 3.931], [-11.762, 0.056, 5.884], [-13.755, 1.36, 5.85], [-7.867, -0.016, 5.986], [-9.803, 1.393, 5.928], [-3.962, 0.056, 5.882], [-5.925, 1.385, 5.919], [-0.004, 0.06, 5.853], [-1.974, 1.361, 5.849], [-11.824, 4.123, 7.821], [-0.008, 4.158, 7.788], [-3.908, 4.127, 7.819], [-13.787, 2.751, 7.731], [-1.95, 2.749, 7.732], [-5.896, 2.737, 7.882], [-7.862, 4.177, 8.088], [-9.836, 2.733, 7.911], [-11.96, 5.602, 9.693], [-3.78, 5.582, 9.711], [-0.012, 5.593, 9.696], [-13.857, 1.423, 9.668], [-1.892, 1.42, 9.669], [-5.703, 1.341, 9.785], [-10.005, 1.316, 9.797], [-7.802, 5.622, 10.19], [-10.764, 2.089, 11.9], [-5.017, 2.077, 11.907], [-1.768, 2.097, 11.871], [-13.998, 2.081, 11.877], [-0.011, 4.738, 12.014], [-12.481, 4.754, 12.032], [-3.286, 4.751, 12.032], [-9.506, 4.628, 12.115], [-7.886, 1.961, 12.199], [-6.359, 4.716, 12.252], [-0.024, 2.908, 13.912], [-1.626, 5.667, 13.935], [-14.149, 5.675, 13.945], [-3.259, 2.911, 13.95], [-12.532, 2.914, 13.967], [-4.795, 5.677, 14.022], [-11.008, 5.683, 14.06], [-7.896, 5.655, 14.102], [-6.368, 2.932, 14.085], [-9.428, 2.887, 14.126], [-1.61, 3.826, 15.083], [-0.03, 1.051, 15.09], [-14.177, 3.832, 15.096], [-3.174, 1.058, 15.136], [-12.613, 1.065, 15.159], [-4.744, 3.857, 15.194], [-11.043, 3.854, 15.217], [-6.324, 1.05, 15.236], [-9.472, 1.043, 15.263], [-7.894, 3.823, 15.287], [-1.595, 1.994, 16.38], [-14.192, 1.997, 16.388], [-0.034, 4.773, 16.397], [-3.145, 4.775, 16.428], [-12.641, 4.775, 16.444], [-4.722, 1.987, 16.457], [-11.064, 1.992, 16.484], [-9.48, 4.772, 16.53], [-6.302, 4.771, 16.522], [-7.888, 1.963, 16.536], [-4.711, 5.706, 17.759], [-3.148, 2.929, 17.728], [-7.888, 5.694, 17.806], [-6.295, 2.917, 17.783], [-11.074, 5.711, 17.771], [-9.482, 2.921, 17.793], [-14.21, 5.717, 17.719], [-12.646, 2.937, 17.741], [-1.588, 5.712, 17.714], [-0.039, 2.932, 17.704], [-7.883, 3.855, 19.078], [-6.294, 1.08, 19.071], [-11.064, 3.866, 19.062], [-9.476, 1.082, 19.074], [-14.208, 3.869, 19.038], [-12.645, 1.092, 19.047], [-1.594, 3.864, 19.036], [-0.042, 1.094, 19.031], [-4.718, 3.861, 19.058], [-3.15, 1.086, 19.043], [-6.289, 4.796, 20.322], [-4.71, 2.017, 20.316], [-9.477, 4.797, 20.316], [-7.879, 2.009, 20.315], [-12.65, 4.812, 20.31], [-11.072, 2.021, 20.306], [-0.048, 4.812, 20.311], [-14.217, 2.031, 20.308], [-3.149, 4.803, 20.316], [-1.597, 2.026, 20.314], [-9.474, 2.943, 21.54], [-7.881, 5.734, 21.556], [-12.646, 2.96, 21.556], [-11.062, 5.744, 21.553], [-0.047, 2.969, 21.59], [-14.214, 5.757, 21.58], [-3.151, 2.961, 21.591], [-1.598, 5.752, 21.599], [-6.29, 2.945, 21.558], [-4.712, 5.744, 21.581], [-7.879, 3.875, 22.827], [-6.286, 1.109, 22.866], [-11.065, 3.887, 22.83], [-9.472, 1.103, 22.838], [-14.22, 3.91, 22.884], [-12.651, 1.124, 22.871], [-1.602, 3.919, 22.915], [-0.054, 1.132, 22.92], [-4.712, 3.897, 22.879], [-3.15, 1.126, 22.916]]}, "structure_relaxed_in_r2scan": {"lattice_angstrom": [[0.0, 5.561, 0.0], [-15.722, 0.0, 0.0], [0.323, 0.392, 40.67]], "species": ["Ta", "Ta", "Ta", "Ta", "Ta", "Ta", "Ta", "Ta", "Ta", "Ta", "C", "C", "C", "C", "C", "C", "C", "C", "C", "C", "Ta", "Ta", "Ta", "Ta", "Ta", "Ta", "Ta", "Ta", "Ta", "Ta", "P", "As", "As", "As", "As", "As", "Ga", "Ga", "Ga", "P", "P", "Ga", "Ga", "P", "P", "Ga", "Ga", "Ga", "Ga", "Ga", "Ga", "As", "As", "As", "As", "Ga", "P", "Ga", "P", "Ga", "P", "Ga", "P", "As", "Ga", "As", "Ga", "As", "Ga", "As", "Ga", "Ga", "P", "Ga", "P", "Ga", "P", "Ga", "P", "As", "Ga", "As", "Ga", "As", "Ga", "As", "Ga", "Ga", "P", "Ga", "P", "Ga", "P", "Ga", "P", "As", "Ga", "As", "Ga", "As", "Ga", "As", "Ga", "Ga", "P", "Ga", "P", "Ga", "P", "Ga", "P", "As", "As", "As", "Ga", "Ga", "Ga", "As", "Ga", "Ga", "Ga", "Ga", "P", "P", "P", "P", "Ga", "Ga", "Ga", "Ga", "Ga", "As", "As", "As", "As", "As", "P", "Ta", "Ta", "Ta", "Ta", "Ta", "Ta", "Ta", "Ta", "Ta", "Ta", "C", "C", "C", "C", "C", "C", "C", "C", "C", "C", "Ta", "Ta", "Ta", "Ta", "Ta", "Ta", "Ta", "Ta", "Ta", "Ta", "C", "C", "C", "C", "C", "C", "C", "C", "C", "C", "Ta", "Ta", "Ta", "Ta", "Ta", "Ta", "Ta", "Ta", "Ta", "Ta", "C", "C", "C", "C", "C", "C", "C", "C", "C", "C", "Ta", "Ta", "Ta", "Ta", "Ta", "Ta", "Ta", "Ta", "Ta", "Ta", "C", "C", "C", "C", "C", "C", "C", "C", "C", "C"], "cartesian_positions_angstrom": [[-9.784, 4.356, -16.464], [-8.212, 1.571, -16.475], [-6.662, 4.363, -16.483], [-11.363, 1.567, -16.475], [-12.914, 4.366, -16.488], [-5.063, 1.583, -16.435], [-14.512, 1.596, -16.429], [-1.924, 1.676, -16.451], [-3.486, 4.413, -16.416], [-0.364, 4.419, -16.419], [-9.789, 2.553, -15.198], [-11.36, 5.291, -15.21], [-8.212, 5.291, -15.204], [-6.644, 2.537, -15.2], [-12.93, 2.54, -15.201], [-5.08, 5.323, -15.192], [-14.498, 5.33, -15.19], [-3.521, 2.562, -15.146], [-1.925, 5.338, -15.132], [-0.332, 2.569, -15.144], [-9.787, 0.661, -14.103], [-6.646, 0.662, -14.046], [-12.926, 0.662, -14.049], [-11.372, 3.464, -14.003], [-8.208, 3.456, -13.991], [-5.066, 3.516, -14.026], [-14.507, 3.529, -14.014], [-3.45, 0.668, -13.97], [-0.403, 0.67, -13.964], [-1.924, 3.408, -13.852], [-1.934, 1.595, -12.218], [-9.787, 4.639, -11.972], [-12.638, 4.622, -11.956], [-6.965, 4.643, -11.939], [-3.69, 4.423, -12.051], [-0.194, 4.42, -12.048], [-9.825, 2.091, -11.924], [-6.111, 2.175, -11.887], [-13.544, 2.135, -11.887], [-1.956, 1.336, -9.95], [-9.829, 1.377, -9.708], [-3.916, 5.566, -9.863], [-0.004, 5.555, -9.853], [-5.867, 1.387, -9.712], [-13.778, 1.376, -9.706], [-11.809, 5.598, -9.767], [-7.84, 5.612, -9.766], [-1.963, 2.727, -7.937], [-9.823, 2.746, -7.806], [-5.869, 2.75, -7.806], [-13.776, 2.746, -7.802], [-7.851, 4.147, -7.84], [-3.911, 4.166, -7.878], [-11.797, 4.144, -7.836], [-0.013, 4.16, -7.871], [-11.795, 0.05, -5.894], [-13.767, 1.376, -5.873], [-7.853, 0.05, -5.895], [-9.824, 1.38, -5.876], [-3.911, 0.045, -5.904], [-5.882, 1.38, -5.876], [-0.018, 0.046, -5.902], [-1.964, 1.4, -5.931], [-11.791, 4.171, -3.931], [-13.756, 2.732, -3.931], [-7.861, 4.171, -3.931], [-9.826, 2.732, -3.931], [-3.93, 4.171, -3.931], [-5.896, 2.732, -3.931], [0.0, 4.171, -3.931], [-1.965, 2.732, -3.931], [-11.791, 0.049, -1.965], [-13.756, 1.39, -1.965], [-7.861, 0.049, -1.965], [-9.826, 1.39, -1.965], [-3.93, 0.049, -1.965], [-5.896, 1.39, -1.965], [0.0, 0.049, -1.965], [-1.965, 1.39, -1.965], [-11.791, 4.171, 0.0], [-13.756, 2.732, 0.0], [-7.861, 4.171, 0.0], [-9.826, 2.732, 0.0], [-3.93, 4.171, 0.0], [-5.896, 2.732, 0.0], [0.0, 4.171, 0.0], [-1.965, 2.732, 0.0], [-11.791, 0.049, 1.965], [-13.756, 1.39, 1.965], [-7.861, 0.049, 1.965], [-9.826, 1.39, 1.965], [-3.93, 0.049, 1.965], [-5.896, 1.39, 1.965], [0.0, 0.049, 1.965], [-1.965, 1.39, 1.965], [-11.791, 4.171, 3.931], [-13.756, 2.732, 3.931], [-7.861, 4.171, 3.931], [-9.826, 2.732, 3.931], [-3.93, 4.171, 3.931], [-5.896, 2.732, 3.931], [0.0, 4.171, 3.931], [-1.965, 2.732, 3.931], [-11.762, 0.059, 5.891], [-13.75, 1.363, 5.848], [-7.864, -0.006, 5.988], [-9.803, 1.402, 5.923], [-3.954, 0.061, 5.887], [-5.918, 1.394, 5.914], [-0.001, 0.067, 5.853], [-1.972, 1.368, 5.849], [-11.825, 4.133, 7.82], [-0.003, 4.158, 7.774], [-3.902, 4.145, 7.821], [-13.78, 2.748, 7.742], [-1.949, 2.751, 7.745], [-5.891, 2.749, 7.883], [-7.857, 4.194, 8.071], [-9.834, 2.736, 7.921], [-11.979, 5.597, 9.716], [-3.75, 5.595, 9.73], [-0.006, 5.593, 9.686], [-13.864, 1.435, 9.687], [-1.869, 1.434, 9.689], [-5.666, 1.374, 9.796], [-10.015, 1.316, 9.805], [-7.766, 5.635, 10.222], [-10.729, 2.216, 11.859], [-5.032, 2.29, 11.866], [-1.669, 2.112, 11.906], [-14.088, 2.125, 11.901], [-0.02, 4.743, 12.022], [-12.53, 4.716, 12.025], [-3.263, 4.724, 12.034], [-9.537, 4.643, 12.069], [-7.883, 2.002, 12.16], [-6.308, 4.705, 12.225], [-0.034, 2.956, 13.97], [-1.61, 5.677, 13.951], [-14.18, 5.678, 13.953], [-3.195, 2.946, 14.0], [-12.586, 2.955, 14.01], [-4.766, 5.649, 14.006], [-11.047, 5.664, 14.021], [-7.868, 5.681, 14.007], [-6.378, 2.956, 14.088], [-9.423, 2.911, 14.108], [-1.61, 3.862, 15.163], [-0.032, 1.078, 15.138], [-14.174, 3.864, 15.164], [-3.178, 1.08, 15.162], [-12.612, 1.085, 15.168], [-4.739, 3.874, 15.21], [-11.04, 3.878, 15.215], [-6.315, 1.055, 15.209], [-9.477, 1.045, 15.206], [-7.901, 3.848, 15.252], [-1.604, 2.022, 16.425], [-14.18, 2.023, 16.416], [-0.034, 4.781, 16.421], [-3.162, 4.788, 16.454], [-12.621, 4.793, 16.46], [-4.751, 2.021, 16.439], [-11.042, 2.03, 16.458], [-9.468, 4.776, 16.469], [-6.32, 4.771, 16.483], [-7.893, 1.974, 16.507], [-4.728, 5.71, 17.764], [-3.166, 2.932, 17.758], [-7.892, 5.697, 17.787], [-6.31, 2.92, 17.788], [-11.057, 5.71, 17.769], [-9.47, 2.923, 17.785], [-14.194, 5.725, 17.744], [-12.626, 2.935, 17.764], [-1.597, 5.725, 17.748], [-0.034, 2.942, 17.745], [-7.89, 3.848, 19.082], [-6.303, 1.076, 19.092], [-11.044, 3.838, 19.09], [-9.475, 1.066, 19.091], [-14.188, 3.86, 19.078], [-12.624, 1.085, 19.08], [-1.601, 3.878, 19.075], [-0.031, 1.092, 19.076], [-4.736, 3.846, 19.1], [-3.172, 1.09, 19.088], [-6.313, 4.775, 20.348], [-4.739, 2.003, 20.339], [-9.468, 4.775, 20.339], [-7.896, 1.994, 20.342], [-12.623, 4.782, 20.335], [-11.04, 2.001, 20.337], [-0.037, 4.791, 20.334], [-14.193, 2.013, 20.327], [-3.166, 4.789, 20.335], [-1.599, 2.015, 20.337], [-9.472, 2.928, 21.597], [-7.891, 5.711, 21.586], [-12.624, 2.917, 21.581], [-11.051, 5.726, 21.571], [-0.032, 2.923, 21.604], [-14.192, 5.736, 21.586], [-3.175, 2.925, 21.601], [-1.606, 5.708, 21.61], [-6.306, 2.915, 21.59], [-4.731, 5.734, 21.583], [-7.89, 3.837, 22.897], [-6.31, 1.068, 22.902], [-11.043, 3.843, 22.894], [-9.467, 1.067, 22.883], [-14.192, 3.864, 22.908], [-12.621, 1.076, 22.901], [-1.602, 3.869, 22.923], [-0.04, 1.092, 22.921], [-4.738, 3.86, 22.911], [-3.165, 1.09, 22.921]]}}], "notes_on_the_results": {"notes": ["in cell 1 the two interfaces together are rich in the semiconductor's anions, as the search could choose among a face's endings and add atoms; a real contact with fewer to draw on could have another barrier", "the search could add or remove atoms at the chemical potentials given, as if from a reservoir, and the interface energy includes what that gained; had the two crystals been their only source, with pure elements left over or the alloy's proportions shifted, the same cells would give 1.99 J/m², or less if those elements reacted in turn"]}, "run_times": ["structure search with the learned potential PET-MAD, 5 runs (101 to 217 atoms): 418 to 1,185 s each on 16 vCPUs (AMD EPYC).", "r²SCAN relaxation in our DFT code (217 atoms): 1,066 s on 16 vCPUs (AMD EPYC).", "r²SCAN single point in our DFT code (217 atoms): 774 s on 60 vCPUs (Intel Xeon)."]}